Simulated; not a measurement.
{"formula": "Cs2Na3Br5", "space_group": "C2/m", "property": "band gap", "method": {"name": "HSE06, without phonons or spin–orbit coupling, but for the values that name the coupling", "program": "dft"}, "notes": ["The change that spin–orbit coupling makes to the gap is from HSE06 made self-consistent with it."], "caution": "The crystal's structure or ground state is in some doubt; see the notes after the results.", "values": {"band_gap_eV": 5.24, "gap_type": "direct", "valence_top_at": "Γ", "conduction_bottom_at": "Γ", "least_direct_gap_eV": 5.24, "band_gap_with_spin_orbit_eV": 5.12, "least_direct_gap_with_spin_orbit_eV": 5.12}, "structure": {"cell": {"a": 15.967, "b": 4.581, "c": 11.348, "beta": 124.94}, "sites": [["Cs", "4i", 0.1743, 0, 0.7695], ["Na", "2a", 0, 0, 0], ["Na", "4i", 0.3842, 0, 0.6214], ["Br", "2d", 0, 0.5, 0.5], ["Br", "4i", 0.1893, 0, 0.3155], ["Br", "4i", 0.424, 0, 0.0893]], "relaxed_in": "r²SCAN+rVV10", "starting_structure": "a calculated one from the Alexandria database"}, "ground_state": {"method": "r²SCAN+rVV10", "program": "dft", "energy_above_hull_meV_per_atom": 38, "band_gap_eV": 4.62, "magnetic_order": "none"}, "notes_on_the_results": {"notes": ["The remaining notes are on the crystal's structure and ground state.", "Learned potentials relaxed some other structures of this formula and put them higher, and DFT didn't calculate them, so one may still be lower."], "on_the_method": {"known_error": "In our tests on ten ionic halides to which it gave 4 to 6 eV, HSE06 was 1.1 to 2.6 eV narrower than the measured band gap."}}, "run_times": {"this_property": ["HSE06 single point with band energies, 2 runs (10 atoms, bands at 5 k-points): 13 s (16 k-points) and 15 s (24 k-points) on 16 vCPUs (Intel Xeon).", "r²SCAN+SOC single point with band energies (10 atoms, 24 k-points, with a search for the band edges over many further k-points): 13 s on 16 vCPUs (Intel Xeon).", "HSE06+SOC single point (10 atoms, 16 k-points): 42 s on 16 vCPUs (Intel Xeon).", "r²SCAN single point, 2 runs (10 atoms): 14 s (30 k-points) and 21 s (120 k-points) on 4 vCPUs (Intel Xeon).", "r²SCAN single point with band energies (10 atoms, 30 k-points, bands at 83 k-points): 10 s on 16 vCPUs (Intel Xeon).", "r²SCAN single point with band energies (10 atoms, 30 k-points, bands at 21 k-points): 9 s on 4 vCPUs (Intel Xeon).", "Together these used 28 vCPU-minutes."]}}